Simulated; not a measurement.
{"formula": "KLiCeO3", "space_group": "P2_1/m", "property": "orbital make-up of the electronic states", "method": {"name": "r²SCAN, with Löwdin's projections of the states", "program": "our DFT code", "known_error": "In our tests on 61 crystals, our DFT code and VASP agreed within 0.05 eV on a centre and 1 point on a share nine times in ten, but another choice of orbitals often changes a share by 10 to 60% of itself, and typically moves a centre by 0.1 eV, or by 0.3 for an early metal's d and 0.7 for a metal's p."}, "notes": ["Our DFT code projects the states on free atoms' orbitals, made orthogonal by Löwdin's method, and our own script averages over energy, so counts and shares are approximate.", "A shell's centre is the mean energy of the middle 80% of its filled states, over all its element's atoms, and its marks are the means around their 10% and 90% points. Its count includes its share of the bonds, so a formally empty shell has one too.", "What a shell has below the lowest energy that is counted, as in the 2s bands of N, O and F, is left out, so its count can be short.", "Energies are from the valence-band top, and states are counted down to −12 eV, or −17 for K 3p. A shell may have gaps between its marks, so its centre is a mean and needn't be a level. Weight in a distant band can pull a mark far out, and the centre too.", "The shares of the highest filled and the lowest empty state are means over any states that are degenerate with them. Those within 0.3 eV can differ, since a flatter band nearby can outweigh that state.", "The rest of the states lies in shells that aren't named, such as most elements' outer s, or in no orbital, as between the atoms. Most metals' empty p shells aren't projected on, so their neighbours' counts and shares take in part of that weight.", "The d shell of Ce is wide enough to take in part of the neighbours' states, so its weight in the filled states can be too high.", "These states are calculated without spin–orbit coupling, which would split Ce 4f.", "The remaining notes are on the crystal's structure and ground state.", "The gap in r²SCAN is typically 20 to 30% too narrow, by our tests."], "structure": {"cell": {"a": 7.43, "b": 3.558, "c": 7.563, "beta": 104.06}, "sites": [["K", "2e", 0.2405, 0.25, 0.1948], ["Li", "2e", 0.5923, 0.25, 0.0723], ["Ce", "2e", 0.1699, 0.25, 0.6733], ["O", "2e", 0.4529, 0.25, 0.8279], ["O", "2e", 0.8535, 0.25, 0.5329], ["O", "2e", 0.8578, 0.25, 0.1536]], "relaxed_in": "r²SCAN", "starting_structure": "a calculated one from the Alexandria database"}, "values": {"filled_shells": {"K 3p": {"electrons_per_atom": 6.0, "centre_eV": -12.03, "lower_mark_eV": -12.2, "upper_mark_eV": -11.9}, "Ce 5d": {"electrons_per_atom": 1.5, "centre_eV": -1.93, "lower_mark_eV": -2.5, "upper_mark_eV": -0.8}, "Ce 4f": {"electrons_per_atom": 0.9, "centre_eV": -0.69, "lower_mark_eV": -1.6, "upper_mark_eV": -0.1}, "O 2p": {"electrons_per_atom": 4.9, "centre_eV": -1.12, "lower_mark_eV": -2.3, "upper_mark_eV": -0.2}}, "shares_within_0.3_eV_of_the_valence_band_top_percent": {"O 2p": 85, "Ce 4f": 8, "Ce 5d": 1, "the rest": 6}, "shares_within_0.3_eV_of_the_conduction_band_bottom_percent": {"Ce 4f": 98, "O 2p": 1}, "shares_of_the_highest_filled_state_percent": {"O 2p": 83, "Ce 4f": 9, "Ce 5d": 1, "the rest": 7}, "shares_of_the_lowest_empty_state_percent": {"Ce 4f": 99, "O 2p": 1, "the rest": 1}}, "ground_state": {"method": "r²SCAN", "program": "our DFT code", "energy_above_hull_meV_per_atom": 38, "magnetic_order": "none"}, "notes_on_the_results": {"notes": ["The highest energy at which K 3p holds most of the states is −11.89 eV, and the next band begins 9.10 eV above that."]}, "run_times": {"this_property": ["Our DFT code, r²SCAN single point with density of states (12 atoms, 112 k-points, 1,024-point k-mesh for the density of states): 44 s on 16 vCPUs (Intel Xeon)."]}}